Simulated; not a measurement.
{"formula": "Ag3TaI2F6", "space_group": "C2/m", "property": "spin–orbit splittings at the band edges", "method": {"name": "r²SCAN with spin–orbit coupling", "program": "dft", "known_error": "In our tests on 11 semiconductors with no atom heavier than tellurium, r²SCAN's split-off energies were typically 5% under the measured ones (in Carrier and Wei, arXiv:cond-mat/0403409), while its gaps are usually too narrow, and its spin splittings have had only one test against measurement (Sakano et al., arXiv:1205.3005)."}, "notes": ["The bands, and so the gap, were made self-consistent with spin–orbit coupling, with no atom moved.", "The crystal has an inversion, which with time reversal keeps every level twofold, so no band's spins are split.", "Coordinates of k are in the reciprocal axes of the conventional cell.", "The remaining notes are on the crystal's structure and ground state.", "r²SCAN puts Cu's and Ag's filled d levels too high, so such a compound's gap is typically 1 to 2 eV too narrow, and can close."], "values": {"r²SCAN_gap_without_the_coupling_eV": 2.74, "r²SCAN_gap_with_the_coupling_eV": 2.69, "valence_top_at": "zone-boundary point k = (1, 0, −0.5)", "conduction_bottom_at": "Γ", "valence_spin_splitting_meV": 0, "valence_spin_splitting_coefficient_α_eV_Å": 0, "conduction_spin_splitting_meV": 0, "conduction_spin_splitting_coefficient_α_eV_Å": 0}, "structure": {"cell": {"a": 14.233, "b": 7.379, "c": 4.848, "beta": 92.61}, "sites": [["Ag", "2a", 0, 0, 0], ["Ag", "4f", 0.25, 0.25, 0.5], ["Ta", "2d", 0, 0.5, 0.5], ["I", "4i", 0.1883, 0, 0.1265], ["F", "4i", 0.3884, 0, 0.7039], ["F", "8j", 0.0544, 0.3152, 0.732]], "relaxed_in": "r²SCAN", "starting_structure": "a calculated one from the Alexandria database"}, "ground_state": {"method": "r²SCAN", "program": "dft", "energy_above_hull_meV_per_atom": 2, "magnetic_order": "none"}, "notes_on_the_results": {"notes": ["Without the coupling, neither edge is a threefold level that lies clear of the other bands, so no split-off energy is given."]}, "run_times": {"this_property": ["r²SCAN+SOC single point with band energies (12 atoms, 36 k-points, with a search for the band edges over many further k-points): 17 s on 16 vCPUs (Intel Xeon)."]}}